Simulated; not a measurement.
{"formula": "Ca3Co4As4", "space_group": "I-43m", "property": "altermagnetism and spin splitting", "method": {"name": "r²SCAN", "program": "dft", "known_error": "Its classing of a given order agreed with a second analysis for all 137 antiferromagnets in our tests, so it is as sure as the calculated order and structure."}, "notes": ["The remaining notes are on the crystal's structure and ground state.", "r²SCAN puts the magnetic metals Cr, Fe and Co too low in energy beside many of their compounds, so one that has been made can seem unstable, most of all where that element is among its competing phases.", "r²SCAN can give a metal moments that are too large, or that the real one lacks, and can choose the wrong order."], "values": {"is_altermagnet": false, "largest_spin_moment_within_a_sphere_μB": 1.05, "best_other_order_less_best_altermagnet_meV_per_magnetic_atom": -81}, "structure": {"cell": {"a": 7.257}, "sites": [["Ca", "6b", 0, 0.5, 0.5], ["Co", "8c", 0.1293, 0.1293, 0.1293], ["As", "8c", 0.312, 0.312, 0.312]], "relaxed_in": "r²SCAN", "starting_structure": "a calculated one from the Alexandria database"}, "ground_state": {"method": "r²SCAN", "program": "dft", "energy_above_hull_meV_per_atom": 77, "magnetic_order": "antiferromagnetic"}, "notes_on_the_results": {"notes": ["In the calculated order, spins are parallel out to 2.65 Å, and opposed in all of the Co–Co pairs at 4.39 Å and in none at 5.70 Å. The real crystal's pattern can be another.", "It isn't an altermagnet, since a translation takes one spin's atoms to the other's, which makes the two spins' bands the same at every k-point. Of the orders that were searched, the best altermagnet lies 81 meV per Co higher. That compares the best order of each sort on the structure and k-points of the search's rougher runs, and so leaves out what each gains by relaxing."]}}